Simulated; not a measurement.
{"formula": "CaGa2O4", "space_group": "P2_1/c", "property": "spin–orbit splittings at the band edges", "method": {"name": "r²SCAN with spin–orbit coupling", "program": "dft", "known_error": "In our tests on 11 semiconductors with no atom heavier than tellurium, r²SCAN's split-off energies were typically 5% under the measured ones (in Carrier and Wei, arXiv:cond-mat/0403409), while its gaps are usually too narrow, and its spin splittings have had only one test against measurement (Sakano et al., arXiv:1205.3005)."}, "notes": ["The bands, and so the gap, were made self-consistent with spin–orbit coupling, with no atom moved.", "The crystal has an inversion, which with time reversal keeps every level twofold, so no band's spins are split.", "The remaining notes are on the crystal's structure and ground state.", "The gap in r²SCAN is typically 20 to 30% too narrow, by our tests."], "structure": {"cell": {"a": 7.967, "b": 8.807, "c": 10.588, "beta": 94.86}, "sites": [["Ca", "4e", -0.0009, 0.2127, 0.1297], ["Ca", "4e", 0.4615, 0.236, 0.1468], ["Ga", "4e", 0.1749, 0.554, 0.1392], ["Ga", "4e", 0.2356, 0.059, 0.3698], ["Ga", "4e", 0.2898, 0.6096, 0.6177], ["Ga", "4e", 0.3011, 0.0951, 0.8907], ["O", "4e", 0.029, 0.5285, 0.825], ["O", "4e", 0.1362, 0.7426, 0.0702], ["O", "4e", 0.2085, 0.0703, 0.044], ["O", "4e", 0.2317, 0.2454, 0.2856], ["O", "4e", 0.2753, 0.0848, 0.5411], ["O", "4e", 0.2752, 0.587, 0.303], ["O", "4e", 0.3723, 0.5633, 0.7819], ["O", "4e", 0.4871, 0.6639, 0.5525]], "relaxed_in": "r²SCAN", "starting_structure": "a measured one from the Crystallography Open Database"}, "values": {"r²SCAN_gap_without_the_coupling_eV": 3.79, "r²SCAN_gap_with_the_coupling_eV": 3.79, "valence_top_at": "Γ", "conduction_bottom_at": "Γ", "valence_spin_splitting_meV": 0, "valence_spin_splitting_coefficient_α_eV_Å": 0, "conduction_spin_splitting_meV": 0, "conduction_spin_splitting_coefficient_α_eV_Å": 0}, "ground_state": {"method": "r²SCAN", "program": "dft", "energy_above_hull_meV_per_atom": 1, "magnetic_order": "none"}, "notes_on_the_results": {"notes": ["Without the coupling, neither edge is a threefold level that lies clear of the other bands, so no split-off energy is given."]}, "run_times": {"this_property": ["r²SCAN+SOC single point with band energies (56 atoms, 18 k-points, with a search for the band edges over many further k-points): 84 s on 16 vCPUs (AMD EPYC)."]}}